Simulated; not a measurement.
{"formula": "Hf2Sn", "space_group": "Cmmm", "property": "optical response and colour of a metal", "method": {"name": "r²SCAN", "program": "dft", "known_error": "In our tests on 21 metals, its reflectance near 633 nm missed the measured one by 4 percentage points in the median, but by 19 to 28 in copper, TiN and AuAl₂, and in an earlier test by 38 in VN."}, "notes": ["The spectrum is that of independent particles, without local fields or spin–orbit coupling. The free electrons' damping isn't calculated, but taken as 0.1 eV. The transitions between bands are smeared by 0.1 eV, and their lifetimes, which would smooth peaks and dips, are left out.", "A reflectance is a flat surface's at normal incidence, and the colour is that of its mirror reflection in daylight. They and ε are means over polarisations. The film is free-standing and has that mean ε, and the sunlight is AM1.5G. The sphere is far smaller than the wavelength, and a value for a range is a mean over photon energy.", "The lowest plasmon is taken as the first energy at which ε₁ rises through zero with an ε₂ under 2, or under 5 if that zero is sharp. The strongest peak of energy loss can lie far higher. Over 8 eV ε₁ often grazes zero, so the plasmon can be many eV wide, and another zero could have counted. Its energy hasn't been tested against measurement."], "structure": {"cell": {"a": 4.479, "b": 14.177, "c": 4.065}, "sites": [["Hf", "2a", 0, 0, 0], ["Hf", "2c", 0.5, 0, 0.5], ["Hf", "4i", 0, 0.3279, 0], ["Sn", "4j", 0, 0.1552, 0.5]], "relaxed_in": "r²SCAN", "starting_structure": "a calculated one from the Alexandria database"}, "values": {"unscreened_plasma_energy_of_free_electrons_eV": 3.37, "least_unscreened_plasma_energy_over_polarisations_eV": 3.2, "polarisation_of_plasmon_and_onset": "along a", "lowest_plasmon_eV": 16.85, "interband_onset_eV": null, "reflectance_percent": {"450 nm": 49, "550 nm": 54, "633 nm": 55, "650 nm": 55}, "permittivity_at_633_nm": {"ε1": 1.0, "ε2": 22}, "interband_ε2": {"0.5 eV": 65, "0.75 eV": 60, "1 eV": 34, "1.25 eV": 24, "1.5 eV": 25, "2 eV": 22, "3 eV": 14, "5 eV": 11}, "colour_CIELAB": {"L*": 78, "a*": -1, "b*": 4, "C*": 4}, "sunlight_absorbed_by_an_opaque_piece_percent": 43, "daylight_through_a_10_nm_film_percent": 22, "width_of_hyperbolic_range_eV": 0.0, "absorption_of_a_small_sphere_in_water_um2_per_um3": {"400 to 700 nm": 14, "700 to 1350 nm": 5.1}, "mean_interband_ε2_from_800_to_2500_nm": 40}, "ground_state": {"method": "r²SCAN", "program": "dft", "energy_above_hull_meV_per_atom": 60, "magnetic_order": "none"}, "notes_on_the_results": {"notes": ["The free electrons' plasma energy is 3.37 eV (3.6 along a, 3.2 along b and 3.3 along c). The plasmon is given for light polarised along a, where the crystal conducts best. That polarisation's ε₁ first rises through zero at 1.10 eV, but with an ε₂ of 27 that is too damped to count as a plasmon. The lowest zero that is sharp, or has little loss, is the plasmon at 16.85 eV.", "For light polarised along a, the ε₂ of the transitions between bands is already over 1 at 0.3 eV, the lowest energy that is looked at, so no onset is given. A clear window, in which it stays under 1 just above the plasmon, is looked for only where the plasmon lies under 5 eV.", "At 633 nm, by axis, ε is −0.64 + 23i along a, 0.11 + 22i along b and 3.6 + 22i along c. Depending on the polarisation, it reflects 56% along a, 55% along b and 53% along c, a contrast of 4 points by the unrounded values.", "The absorption of a small sphere of it in water has no strong, clear peak between 0.5 and 5 eV, but rises to 46 μm² per μm³ by 5 eV. The sphere's plasmon needs ε₁ near −3.5 and a small ε₂.", "From 2.06 eV to 3.12 eV, ε₁ is negative for one polarisation and positive for another, and that is the widest of several such stretches. But to count as hyperbolic it has to be larger in size than ε₂ in both, and no such range is 0.05 eV wide. Within that stretch it comes nearest at 2.48 eV, where ε is −0.48 + 18i along a, −2.9 + 16i along b and 2.8 + 15i along c.", "The remaining notes are on the crystal's structure and ground state.", "Another structure of this formula, one from Alexandria in space group Pnma, lies 32 meV per atom below the crystal."]}, "run_times": {"this_property": ["r²SCAN single point with independent-particle optics (6 atoms, 448 k-points, 112-point k-mesh for the optics, 126 bands, k·p interpolation between the k-points): 1.7 min on 4 vCPUs (Intel Xeon)."]}}